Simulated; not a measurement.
{"formula": "AlN", "space_group": "P6_3mc", "property": "point defect", "of": {"defect": "B on N's site"}, "method": {"name": "r²SCAN supercell at one k-point, searched from several starting structures in PBEsol, corrected for its size, and set against HSE06's band edges, with the energies of the states that are stable or nearly so from a larger supercell of 156 atoms", "program": "VASP 6.6.1, with our DFT code for the band edges and the permittivity, and pydefect 0.10.1 for the correction", "known_error": "This sort of defect wasn't checked systematically, but donors' levels deeper than 0.1 eV were 0.4 eV from measured ones on average, and anion vacancies' 0.6 eV; formation energies were 0.5 eV off for Schottky and Frenkel pairs, nearly all in halides, and a like calculation of neutral oxygen vacancies was 0.8 eV off; those tests had no larger supercell."}, "notes": ["Charges from +4 to −2 were calculated, in a supercell of 64 atoms whose images lie 9.6 Å apart. There, at one mean-value k-point, away from Γ, VASP relaxed 37 defect structures with PBEsol, and then, with r²SCAN, the best at each charge that the defect held. A relaxation stops, often at its first step in the second functional, once it is predicted to gain under 4 meV more in the first or 8 meV in the second, and that gain is counted. One that runs out of steps may have up to 50 meV left. The size correction (after Kumagai and Oba) uses a static permittivity of 7.7 to 9.1 by axis.", "The remaining notes are on the crystal's structure and ground state.", "The gap in r²SCAN is typically 20 to 30% too narrow, by our tests."], "caution": "Some of these results are doubtful; see the notes after them.", "values": {"host_band_gap_eV": 5.6, "stable_charges": null, "transition_levels": [{"charges": "+4/+3", "above_valence_band_eV": 1.19, "below_conduction_band_eV": 4.41}, {"charges": "+3/+2", "above_valence_band_eV": null, "below_conduction_band_eV": null}, {"charges": "+2/+1", "above_valence_band_eV": null, "below_conduction_band_eV": null}, {"charges": "+1/0", "above_valence_band_eV": 2.13, "below_conduction_band_eV": 3.47}, {"charges": "0/-1", "above_valence_band_eV": 3.01, "below_conduction_band_eV": 2.59}, {"charges": "-1/-2", "above_valence_band_eV": 3.83, "below_conduction_band_eV": 1.76}], "formation_energy_with_fermi_level_at_valence_band_top_eV": {"+4": -1.86, "+3": -0.67, "+2": null, "+1": 2.13, "0": 4.26, "-1": 7.27, "-2": 11.11}, "formation_energy_with_fermi_level_in_mid_gap_eV": 4.26, "growth_for_these_energies": {"favours_the_defect": "most", "chemical_potentials_from_elements_at_0_K_eV": {"B": -0.1, "N": -3.26}, "in_equilibrium_with": ["elemental Al", "solid Al₂₃B₅₀ from the Materials Project"]}, "unpaired_electrons": {"+4": 0, "+3": 1, "+2": 0, "+1": 3, "0": 2, "-1": 1, "-2": 0}, "capture_of_a_carrier": {"charge_before": -1, "captures": "hole", "zero_phonon_line_eV": 3.01, "relaxation_energy_eV": 0.73, "mean_phonon_energy_meV": 73, "huang_rhys_factor": 10.1, "classical_barrier_to_nonradiative_capture_eV": 1.76, "emission_peak_if_radiative_eV": 2.28, "emission_width_at_300_K_eV": 0.58}}, "structure": {"cell": {"a": 3.107, "c": 4.979}, "sites": [["Al", "2b", "1/3", "2/3", 0], ["N", "2b", "1/3", "2/3", 0.3816]], "relaxed_in": "r²SCAN", "starting_structure": "a measured one from the Crystallography Open Database"}, "ground_state": {"method": "r²SCAN", "program": "our DFT code", "energy_above_hull_meV_per_atom": 0, "magnetic_order": "none"}, "notes_on_the_results": {"notes": ["Aligned by the mean electrostatic potential, HSE06's valence-band top lies 0.67 eV below r²SCAN's, and its conduction-band bottom 0.02 eV above r²SCAN's, whose gap is 4.91 eV with the supercell's settings. Unless it is said below, a deep level stays put while those edges move, so its depth changes by that edge's shift.", "With r²SCAN, VASP also relaxed the states that are stable or nearly so in a larger supercell, of 156 atoms whose images lie 12.3 Å apart, and corrected them likewise. That changed their energies by +0.45 eV at +4, +0.17 eV at +3, +0.07 eV at +2, −0.03 eV at +1, +0.01 eV at 0, +0.06 eV at −1 and +0.07 eV at −2. The results include those changes, while the structures, the relaxation that follows a capture and any other state's energy are the first cell's. Counting from the valence-band top, the first cell alone gave (+4/+3) at 1.46 eV; (+3/+1) at 1.50 eV; (+1/0) at 2.09 eV; (0/−1) at 2.97 eV; (−1/−2) at 3.82 eV. Not all of that is settled. A still larger cell might move (+4/+3) and (+3/+1) by up to as much again, either way.", "At a charge of −2, it has 4 Al at 1.93 to 1.98 Å, where N had 4 Al at 1.89 Å. At a charge of −1, with one unpaired electron and 52% of the atoms' spin on one B, it has 4 Al at 1.97 to 2.01 Å, where N had 4 Al at 1.89 Å. At a charge of 0, with two unpaired electrons and 53% of the atoms' spin on one B, it has 4 Al at 2.02 to 2.08 Å, where N had 4 Al at 1.89 Å. At a charge of +1, with three unpaired electrons and 54% of the atoms' spin on one B, it has 4 Al at 2.10 to 2.14 Å, where N had 4 Al at 1.89 Å. At a charge of +3, with one unpaired electron and 49% of the atoms' spin on one B, it has 2 N at 1.55 Å, where N had 4 Al at 1.89 Å (of which 4 Al are now 2.22 to 4.03 Å away), and lies 1.9 Å off the site.", "At a charge of −1 the defect can capture a hole from the valence-band top, which frees 3.01 eV. The atoms then move, by 1.2 amu^½ Å in mass-weighted distance, and give 0.73 eV to phonons, so the emission peaks at 2.28 eV. Of that relaxation, 0.25 eV is the correction for the cell's size, mostly for the ions' polarisation beyond it. The motion and its forces are only those within the cell. By the forces that set off that motion, the phonons' mean energy is 73 meV, and so the Huang–Rhys factor is 10. That makes the band 0.55 eV wide at half its height in the cold, and 0.58 eV at 300 K. The two states' parabolas cross 1.8 eV up, which is the classical barrier to capture without light. Any error in HSE06's gap passes into these energies. Stiff modes rule the phonons' mean energy, so the Huang–Rhys factor is a lower bound. In our tests in GaN, this method's emission peaks were 0.15 to 0.9 eV too low.", "The closed shell at a charge of +2 came out unstable beside a stable open one, from whose structure it wasn't started. So a lower form or spin of it may have been missed, and its energy and levels aren't settled.", "These numbers aren't settled, and are only for information. The charges that came out stable are +4, +3, +1, 0, −1 and −2. With the Fermi level at the valence-band top, the formation energy came out at 1.13 eV at a charge of +2. Counted from the valence-band top, the runs put the level (+3/+1) at 1.40 eV.", "N₂ is taken as no richer than at 1000 K and 1 bar, and all else is at 0 K. With the Fermi level less than 0.46 eV above the valence-band top, or less than 0.05 eV below the conduction-band bottom, its energy is below zero, so it would form until it had pushed the Fermi level back.", "The size correction reaches 3.4 eV in the first supercell, so the energy at a charge of +4 and +3 is less sure. Its structure at a charge of +4 and +2 isn't described here, and may differ by bonds that are broken or made. No charge more positive than +4 was calculated, though it may reach one, so a level may be missing, and the formation energy too high. Each charge's spin was chosen at a k-point that splits degenerate levels, and in PBEsol unless another came close there, so a higher one may be the true one. Only the nearest neighbours are listed, so longer bonds may be left out. HSE06 often makes so wide a gap too narrow, by a few tenths of an eV or, in the widest, by over 2 eV, so levels may lie further from one edge or both than is given, and one just inside the true gap may be missed. The edges' error also passes into the formation energies of charged states, and of those with a shallow or localised carrier.", "This defect has no settled list of stable charges in r²SCAN or HSE06, so the functionals aren't compared on those, or on whether it has donor or acceptor levels. Of the levels that can be compared, (0/−1) differs most: r²SCAN and HSE06 put it 54% and 51% of the way up their gaps, and differ by 3% of the gap. Levels that aren't settled in r²SCAN or HSE06 are left out of this comparison, and the functionals may differ more on those. These results aren't independent: the hybrid starts from r²SCAN's structures and spins and tries no other charge, and r²SCAN takes HSE06's band edges. The defect wasn't calculated in DD-RSH-CAM.", "The remaining notes are on the crystal's structure and ground state.", "Only estimates put some other structures of this formula higher, so one may still be lower. They rest partly on a stored DFT result in our DFT code's r²SCAN, and partly on structures that a learned potential relaxed, and DFT didn't."]}, "run_times": {"this_property": ["Our DFT code, r²SCAN single point (4 atoms, 320 k-points): 4 s on 4 vCPUs (AMD EPYC).", "Our DFT code, HSE06 single point (4 atoms, 144 k-points): 3 s on 16 vCPUs (AMD EPYC).", "Our DFT code, r²SCAN single point with band energies (4 atoms, 600 k-points, bands at 4 k-points): 4 s on 4 vCPUs (AMD EPYC).", "Our DFT code, r²SCAN DFPT Γ-point phonons, permittivity and Born charges with their ground state (4 atoms, 320 k-points, further k-points of its own for the field's response): 8 s on 4 vCPUs (Intel Xeon).", "pydefect, finite-size charge corrections, 42 runs: 1 to 3 s each on 4 vCPUs, summing to 84 s.", "Its runs, timed or not, include those on the perfect crystal, and any on an element, but not those behind its hull of competing phases."]}}